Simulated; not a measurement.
{"formula": "Sr3Au2Sn7", "space_group": "P2/m", "property": "Bader charges", "method": {"name": "r²SCAN, with Bader's analysis of the density", "program": "our DFT code", "known_error": "In our tests on over 100 crystals, our DFT code's and VASP's mean charges of an element differed by 0.01 e in the median, and by about 0.3 e at most, in perchlorates, where our DFT code's match a calculation with all the electrons."}, "notes": ["Sites are numbered by element in the order of the structure's list, and are given only where an element's atoms differ by 0.05 e or more.", "A Bader charge is not an oxidation state: in a salt it's usually smaller, and in an alloy it also counts how the atoms share the space.", "Our own script averages the atoms' charges, and gives any maximum of the density on a bond between two like atoms of a non-metal or metalloid to those atoms.", "Electrons between the atoms, as in an electride, count as an atom's unless the density has a maximum there.", "The values leave out spin–orbit coupling.", "The remaining notes are on the crystal's structure and ground state.", "r²SCAN puts grey tin, the reference for Sn, about 0.1 eV per atom too far below white tin, the metal (against the real difference in Mehl et al., arXiv:2010.07168). So a metal's formation energy can be about 0.1 eV too high for each Sn atom, as our fit to measured intermetallics also finds, with a wide scatter. That changes its energy above the hull only where elemental Sn is a competing phase."], "values": {"mean_charges_e": {"Sr": 1.39, "Au": -1.14, "Sn": -0.27}, "charges_of_unlike_sites_e": {"Sr1": 1.31, "Sr2": 1.43, "Sn1": -0.32, "Sn2": -0.54, "Sn3": -0.15, "Sn4": -0.11}, "mean_basin_volumes_Å3": {"Sr": 20.5, "Au": 29.3, "Sn": 31.1}}, "structure": {"cell": {"a": 4.787, "b": 4.789, "c": 14.918, "beta": 99.21}, "sites": [["Sr", "1a", 0, 0, 0], ["Sr", "2n", 0.3196, 0.5, 0.6394], ["Au", "2m", 0.1341, 0, 0.2667], ["Sn", "1e", 0.5, 0.5, 0], ["Sn", "2m", 0.2241, 0, 0.4478], ["Sn", "2m", 0.4158, 0, 0.8322], ["Sn", "2n", 0.0834, 0.5, 0.167]], "relaxed_in": "r²SCAN", "starting_structure": "a calculated one from the Alexandria database"}, "ground_state": {"method": "r²SCAN", "program": "our DFT code", "energy_above_hull_meV_per_atom": 59, "magnetic_order": "none"}, "notes_on_the_results": {"notes": ["The remaining notes are on the crystal's structure and ground state.", "The crystal's structure is within 0.1 Å of space group Cmmm."]}, "run_times": {"this_property": ["Our DFT code, r²SCAN single point with Bader charges (12 atoms, 270 k-points): 19 s on 16 vCPUs (AMD EPYC)."]}}